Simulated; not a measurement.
{"reaction": "La(dmamp)3 → La(dmamp)2 + dmamp", "what": "Loss of dmamp from tris(1-dimethylamino-2-methyl-2-propoxo)lanthanum as a radical, in the gas", "ligands": {"dmamp": "1-dimethylamino-2-methyl-2-propoxo"}, "about": "Each species is calculated as one uncharged molecule in vacuum, in its lowest form found, whatever its form in a real solid, liquid or vapour. Molecules are chosen to fill series, and some have never been made.", "series": ["Loss of dmamp from M(dmamp)3 as a radical, in the gas", "Loss of X from LaX3 as a radical, in the gas"], "method": {"program": "The DFT code, in Gaussian basis sets, with all electrons and scalar relativity (X2C).", "structures": "Shapes, conformers and spins were searched with the learned potential OrbMol-v2. The lowest few of each spin were then relaxed in PBE0-D3(BJ), which also gave the harmonic vibrations. That used x2c-TZVPPall on C and H, and the energies' basis on other atoms.", "energies": "Single points on those structures, each with a search for lower electronic states, in x2c-TZVPPall (quadruple zeta from K on) with added diffuse functions, and with no counterpoise correction. Open shells are unrestricted, and so is a singlet where that lowers it. Each species has the spin that is lowest in ωB97M-V, which is the main method. ωB97M(2) is a double hybrid. Its second-order term can fail badly for a partly filled d shell, above all in the first row.", "thermal_terms": "An ideal gas at 1 bar, of rigid rotors with PBE0-D3(BJ)'s unscaled harmonic vibrations. The entropy of modes under about 100 cm⁻¹ is damped by Grimme's formula. Only one conformer counts, so entropies and free energies of floppy molecules are rough. All the methods share these terms, and the spin–orbit shift.", "charges_and_bond_orders": "Intrinsic charges and spin populations come from the DFT code's own form of intrinsic atomic orbitals, and bond orders are Wiberg–Mayer indices in similar orbitals.", "spin_orbit_coupling": "Its shift is that of self-consistent two-component PBE0, in a triple-zeta basis with spin–orbit core potentials on heavy atoms. A light degenerate radical has its first-order lowering instead, and a free F, Cl or Br atom has its hydride's shift plus that lowering (an atom's from the DFT code's built-in PBE atom)."}, "check_against_measurements": "This reaction counts as unchecked, as the check had too few cases like it. On 30 measured transition metals' bond enthalpies (nearly all to F, Cl or methyl, and none of them to Zr or Hf), ωB97M-V is off by a mean of 18 kJ/mol (4.8%), and passes the marks that were set beforehand.", "check_of_the_search": "Of 139 random reactions that were searched again, with 2.5 times the effort and other random starts, 0 of 263 species and 2 of 32 saddles came out over 4 kJ/mol lower. The largest fall in a barrier was 41 kJ/mol (13%). The reaction enthalpies moved by a mean of 0.1 kJ/mol (0.04%). That leaves out 1 whose repeat hadn't ended.", "doubts": ["Some of these results are doubtful; see the notes after them."], "products_less_reactants": {"enthalpy_at_298_K_kJ_per_mol": {"ωB97M-V": 527.1, "PBE0-D3(BJ)": 482.5, "r²SCAN-D4": 463.0, "ωB97M(2)": 514.9}, "agreement": "The 4 values agree on its sign. They span 64 kJ/mol, or 12% of ωB97M-V's.", "its_parts_kJ_per_mol": {"ωB97M-V electronic energy": 535.5, "spin–orbit shift": -0.4, "PBE0-D3(BJ) zero-point energy": -7.8, "heating to 298 K": -0.1}, "PBE0-D3(BJ)_entropy_at_298_K_J_per_mol_K": 218, "ωB97M-V_Gibbs_energy_at_1_bar_kJ_per_mol": {"298 K": 462, "500 K": 415, "700 K": 368}, "D3(BJ)_dispersion's_part_of_PBE0's_value_kJ_per_mol": 35.2}, "the_broken_bond_in_PBE0-D3(BJ)": {"ligand": "dmamp", "binds": "by 2 of its 2 possible donor atoms", "distances_Å": {"La–O": 2.24, "La–N": 2.843}, "sum_of_those_bonds'_orders": 1.0, "ligand's_intrinsic_charge_e": -0.4, "ligand's_Bader_charge_e": -0.73, "electronic_energy_to_part_the_unrelaxed_fragments_kJ_per_mol": 542, "their_relaxation_afterwards_kJ_per_mol": {"the rest": -11, "the ligand": -41}}, "ceilings_on_the_rate": {"method": "A rough ceiling, as no path was searched: the equilibrium constant, times the rate at which the two products would rejoin if every collision of hard spheres 5 Å across did so, and at most kT/h. A barrier to rejoining, a change of spin or the need to line up makes the real rate lower, perhaps by powers of ten. It's the forward rate alone, in the high-pressure limit, so a small molecule at a reactor's pressure can be far slower, and a surface far faster. The rates aren't checked against measurements, and an error of 10 kJ/mol changes one 8-fold at 300 °C. The methods share their entropies, whose error can be tenfold too, and isn't in the spread.", "200 °C": {"log10_of_the_rate_per_s": {"ωB97M-V": -36.9, "PBE0-D3(BJ)": -32.0, "r²SCAN-D4": -29.8, "ωB97M(2)": -35.5}, "spread_across_methods_in_powers_of_ten": 7.1, "in_ωB97M-V": {"set_by": "the products' parting", "ΔH_kJ_per_mol": 525, "log10_of_the_prefactor_of_exp(−ΔH/RT)_per_s": 21.1}}, "300 °C": {"log10_of_the_rate_per_s": {"ωB97M-V": -26.7, "PBE0-D3(BJ)": -22.6, "r²SCAN-D4": -20.8, "ωB97M(2)": -25.6}, "spread_across_methods_in_powers_of_ten": 5.8, "in_ωB97M-V": {"set_by": "the products' parting", "ΔH_kJ_per_mol": 524, "log10_of_the_prefactor_of_exp(−ΔH/RT)_per_s": 21.1}}, "400 °C": {"log10_of_the_rate_per_s": {"ωB97M-V": -19.5, "PBE0-D3(BJ)": -16.0, "r²SCAN-D4": -14.5, "ωB97M(2)": -18.5}, "spread_across_methods_in_powers_of_ten": 5.0, "in_ωB97M-V": {"set_by": "the products' parting", "ΔH_kJ_per_mol": 523, "log10_of_the_prefactor_of_exp(−ΔH/RT)_per_s": 21.1}}}, "species": [{"species": "La(dmamp)3", "name": "tris(1-dimethylamino-2-methyl-2-propoxo)lanthanum", "formula": "C18H42LaN3O3", "spin": "singlet", "starts_relaxed": {"by the learned potential": 32, "by DFT, until clearly higher": 3}, "in_PBE0-D3(BJ)": {"bonds_to_the_centre": [{"ligand": "dmamp", "count": 1, "binds": "by 2 of its 2 possible donor atoms", "distances_Å": {"La–O": 2.24, "La–N": 2.843}, "sum_of_those_bonds'_orders": 1.0, "ligand's_intrinsic_charge_e": -0.4}, {"ligand": "dmamp", "count": 1, "binds": "by 2 of its 2 possible donor atoms", "distances_Å": {"La–O": 2.255, "La–N": 2.715}, "sum_of_those_bonds'_orders": 1.01, "ligand's_intrinsic_charge_e": -0.39}, {"ligand": "dmamp", "count": 1, "binds": "by 2 of its 2 possible donor atoms", "distances_Å": {"La–O": 2.249, "La–N": 2.79}, "sum_of_those_bonds'_orders": 0.99, "ligand's_intrinsic_charge_e": -0.4}], "angles_degrees": {"N–La–N": [89, 126, 133], "N–La–O": [65, 84, 89, 92, 95, 131, 145], "O–La–O": [115, 117, 123]}, "centre's_charge_e": {"intrinsic": 1.18, "Bader": 2.17}, "dipole_moment_D": 2.64, "highest_filled_level_eV": -6.05, "orbital_gap_eV": 5.7, "zero_point_energy_kJ_per_mol": 1568.0, "entropy_at_298_K_J_per_mol_K": 839, "strongest_harmonic_infrared_bands_[cm⁻¹,km/mol]": [[1022, 177], [1185, 215], [1237, 272], [2982, 234], [2987, 257]], "atoms_Å": "La 0.000 0.000 0.000; O 0.517 -0.870 1.998; C 1.670 -0.808 2.758; C 2.269 -2.207 2.936; C 1.359 -0.266 4.157; C 2.732 0.025 2.000; N 2.233 1.204 1.283; C 3.240 1.638 0.322; C 1.903 2.301 2.176; H 2.480 -2.654 1.962; H 1.551 -2.842 3.455; H 3.196 -2.187 3.515; H 0.713 -0.981 4.670; H 0.821 0.679 4.118; H 2.264 -0.130 4.755; H 3.561 0.311 2.668; H 3.156 -0.628 1.232; H 3.401 0.855 -0.419; H 4.193 1.886 0.813; H 2.887 2.524 -0.207; H 2.732 2.539 2.859; H 1.687 3.194 1.589; H 1.026 2.063 2.773; O 1.384 -0.091 -1.777; C 1.366 -0.924 -2.880; C 1.004 -0.127 -4.137; C 2.748 -1.543 -3.109; C 0.261 -2.001 -2.696; N 0.005 -2.380 -1.306; C 1.072 -3.180 -0.728; C -1.264 -3.087 -1.200; H 1.770 0.626 -4.325; H 0.922 -0.765 -5.021; H 0.049 0.383 -3.990; H 3.468 -0.739 -3.276; H 2.759 -2.200 -3.983; H 3.089 -2.117 -2.248; H 0.474 -2.895 -3.305; H -0.678 -1.582 -3.067; H 1.987 -2.594 -0.662; H 1.275 -4.082 -1.325; H 0.790 -3.480 0.281; H -1.454 -3.338 -0.155; H -2.072 -2.442 -1.544; H -1.265 -4.017 -1.786; O -2.204 0.159 -0.418; C -2.902 1.050 -1.209; C -4.137 1.578 -0.471; C -3.396 0.356 -2.483; C -1.950 2.187 -1.665; N -0.903 2.544 -0.703; C -1.429 3.201 0.482; C 0.083 3.391 -1.358; H -4.782 0.733 -0.226; H -3.879 2.073 0.464; H -4.706 2.280 -1.086; H -2.552 -0.085 -3.019; H -3.909 1.047 -3.157; H -4.089 -0.444 -2.216; H -1.424 1.841 -2.560; H -2.519 3.085 -1.957; H -0.603 3.549 1.103; H -2.057 4.068 0.228; H -2.026 2.500 1.063; H 0.550 2.844 -2.177; H 0.860 3.672 -0.645; H -0.364 4.315 -1.754"}}, {"species": "La(dmamp)2", "name": "bis(1-dimethylamino-2-methyl-2-propoxo)lanthanum", "formula": "C12H28LaN2O2", "spin": "doublet", "⟨S²⟩_in_ωB97M-V": 0.75, "starts_relaxed": {"by the learned potential": 32, "by DFT, until clearly higher": 3}, "in_PBE0-D3(BJ)": {"bonds_to_the_centre": [{"ligand": "dmamp", "count": 2, "binds": "by 2 of its 2 possible donor atoms", "distances_Å": {"La–O": 2.172, "La–N": 2.688}, "sum_of_those_bonds'_orders": 1.21, "ligand's_intrinsic_charge_e": -0.3}], "angles_degrees": {"N–La–N": [135], "N–La–O": [66, 89, 90], "O–La–O": [114]}, "centre's_charge_e": {"intrinsic": 0.61, "Bader": 1.4}, "centre's_intrinsic_spin_population": 0.91, "dipole_moment_D": 5.12, "highest_filled_level_eV": -2.44, "orbital_gap_eV": 1.85, "zero_point_energy_kJ_per_mol": 1046.1, "entropy_at_298_K_J_per_mol_K": 646, "strongest_harmonic_infrared_bands_[cm⁻¹,km/mol]": [[1014, 110], [1188, 159], [1493, 129], [2998, 379], [3096, 96]], "atoms_Å": "La 0.000 0.000 0.000; O -0.620 -0.550 2.008; C -1.163 0.188 3.055; C -2.604 -0.252 3.305; C -0.368 -0.048 4.339; C -1.200 1.680 2.637; N -0.138 2.073 1.707; C 1.176 2.147 2.332; C -0.467 3.345 1.075; H -3.187 -0.163 2.386; H -3.085 0.352 4.079; H -2.621 -1.295 3.625; H -0.399 -1.111 4.582; H 0.678 0.235 4.236; H -0.793 0.510 5.177; H -1.199 2.338 3.519; H -2.139 1.855 2.106; H 1.175 2.824 3.198; H 1.496 1.160 2.661; H 1.904 2.513 1.606; H -1.411 3.253 0.538; H 0.311 3.610 0.358; H -0.547 4.157 1.812; O -1.578 0.892 -1.196; C -2.842 0.439 -1.562; C -3.913 1.282 -0.872; C -3.037 0.570 -3.072; C -3.005 -1.019 -1.059; N -1.753 -1.779 -0.994; C -1.239 -2.151 -2.305; C -1.929 -2.967 -0.167; H -3.847 2.315 -1.218; H -3.761 1.269 0.209; H -4.920 0.912 -1.084; H -2.926 1.618 -3.352; H -2.300 0.000 -3.635; H -4.033 0.236 -3.374; H -3.753 -1.562 -1.657; H -3.381 -0.979 -0.034; H -0.952 -1.263 -2.867; H -0.350 -2.773 -2.183; H -1.982 -2.713 -2.888; H -2.682 -3.648 -0.586; H -0.982 -3.505 -0.095; H -2.230 -2.671 0.838"}}, {"species": "dmamp", "name": "1-dimethylamino-2-methyl-2-propoxyl radical", "formula": "C6H14NO", "smiles": "CN(C)CC(C)(C)[O]", "spin": "doublet", "⟨S²⟩_in_ωB97M-V": 0.758}], "notes_on_the_results": {"doubts": ["Without the double hybrid the functionals' values of the reaction energy still span 64 kJ/mol, and no CCSD(T) decides between them."]}, "run_times": ["search over shapes, conformers and spins, with the learned potential OrbMol-v2, 3 runs (22 to 67 atoms): 70 to 1,195 s each on 4 vCPUs (AMD EPYC).", "PBE0-D3(BJ) relaxations and vibrations, in the DFT code (67 atoms): 199 s on one H200.", "single points in four functionals, with PBE0's charges and bond orders, in the DFT code (67 atoms): 45 s on one H200.", "PBE0-D3(BJ) relaxations and vibrations, in the DFT code (45 atoms): 1,475 s on 32 vCPUs (AMD EPYC).", "single points in four functionals, with PBE0's charges and bond orders, in the DFT code (45 atoms): 1,131 s on 32 vCPUs (AMD EPYC).", "PBE0-D3(BJ) relaxations and vibrations, in the DFT code (22 atoms): 129 s on 8 vCPUs (AMD EPYC).", "single points in four functionals, with PBE0's charges and bond orders, in the DFT code (22 atoms): 93 s on 8 vCPUs (AMD EPYC).", "PBE0 single points without and with spin–orbit coupling, in the DFT code (67 atoms): 97 s on 32 vCPUs (Intel Xeon).", "PBE0 single points without and with spin–orbit coupling, in the DFT code (45 atoms): 488 s on 16 vCPUs (AMD EPYC).", "PBE0 single points without and with spin–orbit coupling, in the DFT code (22 atoms): 184 s on 8 vCPUs (Intel Xeon).", "PBE0-D3(BJ) single points of the two unrelaxed fragments, in the DFT code (45 atoms): 88 s on 32 vCPUs (AMD EPYC)."]}